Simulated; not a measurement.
{"formula": "NiSnTeO6", "space_group": "P-31c", "property": "refractive index and optical absorption", "method": {"name": "r²SCAN+U by independent particles, moved to HSE06's gap, without excitons, local fields, phonons or spin–orbit coupling", "program": "dft", "known_error": "We have no test on magnets, and in our tests on 54 other crystals with direct gaps over 1.2 eV, it missed the refractive index measured below the gap by 3% on average."}, "notes": ["In a magnet one shift for all transitions is crude, and those within an ion's own shell, which colour many such crystals, are missing. If p, d or f levels of Te form a band edge, spin–orbit coupling mixes them, which can brighten a weak or forbidden transition, though not one that parity forbids, and can shrink the spread between polarisations.", "The onsets share the error of HSE06's gap. In our tests on 44 magnetic insulators of 3d metals, HSE06 missed the measured gap, mostly an edge of absorption, by 0.7 eV on average, and was usually too wide.", "The remaining notes are on the crystal's structure and ground state.", "In our tests on oxides of divalent Mn or Ni, the gap in r²SCAN with a U was mostly too narrow, by up to 1.8 eV.", "r²SCAN+U can choose the wrong magnetic order, or give one to a crystal that really has none."], "structure": {"cell": {"a": 5.196, "c": 8.834}, "sites": [["Ni", "2b", 0, 0, 0], ["Sn", "2c", "1/3", "2/3", 0.25], ["Te", "2d", "2/3", "1/3", 0.25], ["O", "12i", -0.0189, 0.3392, 0.13]], "relaxed_in": "r²SCAN+U (U = 2.4 eV on Ni)", "starting_structure": "a guess, made by putting other elements into a known structure and scaling its cell"}, "values": {"refractive_index_at_long_wavelengths": 1.96, "electronic_permittivity": 3.82, "refractive_index_at_589_nm": 1.99, "refractive_index_at_589_nm_by_polarisation": {"across c": 2.02, "along c": 1.95}, "birefringence_at_long_wavelengths": 0.07, "birefringence_at_589_nm": 0.068, "abbe_number": 35, "onset_of_direct_absorption_at_1_per_μm_eV": 3.95, "onset_above_band_gap_eV": 0.47, "onset_of_direct_absorption_at_10_per_μm_eV": 5.29, "direct_absorption_at_589_nm_per_μm": 0, "efficiency_of_an_ideal_solar_cell_0.5_μm_thick_by_direct_absorption_percent": 0.1}, "ground_state": {"method": "r²SCAN+U", "program": "dft", "energy_above_hull_meV_per_atom": 94, "magnetic_order": "antiferromagnetic"}, "notes_on_the_results": {"notes": ["Every transition is moved up by 1.17 eV, which makes the least direct gap 3.85 eV, as in HSE06. The band gap in HSE06 is 3.48 eV, and without phonons nothing is absorbed between the two.", "The transition across r²SCAN+U's least direct gap, at Γ, is weak: its Kane energy 2|p|²/m is 0.05 eV, as a mean over polarisations (0.07 across c and 0.00 along c). That is summed over the 2 transitions within about 0.03 eV of the lowest. The first transition at that point whose mean Kane energy is 1 eV or more lies 0.05 eV higher.", "Some polarisation reaches 1 per μm at 3.90 eV, and at 4.48 eV all of them do, a spread of 0.58 eV. By axis, it is first reached at 4.48 eV across c and 3.90 eV along c.", "Up to 11 eV, the mean ε₂, smoothed by 0.1 eV, has peaks of 2.7 at 6.2 eV and 5.6 at 10.4 eV.", "The remaining notes are on the crystal's structure and ground state.", "The crystal lies 94 meV per atom above another structure of this formula, one built by analogy with a form of NiPtTeO₆, in space group P4_2nm."]}, "run_times": {"this_property": ["HSE06 single point with band energies (18 atoms, 48 k-points, bands at 3 k-points, spin-polarised): 48 s on 16 vCPUs (AMD EPYC).", "r²SCAN+U single point with independent-particle optics (18 atoms, 245 k-points, 142 bands, k·p interpolation between the k-points, spin-polarised): 55 s on 16 vCPUs (AMD EPYC).", "r²SCAN+U single point with independent-particle optics (18 atoms, 245 k-points, 1 k-point for the optics, 37 empty bands, spin-polarised): 42 s on 16 vCPUs (AMD EPYC).", "Together these used 39 vCPU-minutes."]}}